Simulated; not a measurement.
{"step": "CH3N(CH2)NH2* + O* → CH3N(CH)NH2* + OH*", "face": "Ru(0001)", "about": "Part of a network of reactions for the thermal atomic layer deposition of Ru on itself. The slab was cut from the crystal at rev-vdW-DF2's lattice (a = 2.711, c = 4.276 Å), and is 6.4 Å thick, with its lowest 50% of atoms held. In rev-vdW-DF2's tests of this slab with Cl, CO and an adatom, a finer k-mesh than the energies' moved an energy of adsorption by up to 0.01 eV (0.5%), a wider cell (where the site was the same) by 0.01 eV (0.6%), and more held layers by 0.07 eV (3.3%), where the percentages are of those energies' mean size.", "method": "Plane-wave PAW DFT in our DFT code. rev-vdW-DF2 made the structures and vibrations, from starts that learned potentials proposed, and r²SCAN+rVV10, optB88-vdW and RPBE are single points on those structures. optB88-vdW is close kin to rev-vdW-DF2, so their agreement shows little, and RPBE has no dispersion, so it binds large fragments too weakly. A star marks what is adsorbed. Each fragment is alone in its cell on a clean face, where a film that grows is crowded and rough. Energies are electronic, with no zero-point energy unless they say so. The slab is Ru64, with its lowest 32 atoms held, in a cell of 1.02 nm² by 25 Å, with a dipole correction. Its k-mesh is 2×2 shifted for structures and 3×3 shifted for energies, which are extrapolated from a Gaussian smearing of 0.2 eV. Each energy had a search for lower electronic states. rev-vdW-DF2's also tested for a magnet, and the other methods have spin only where it found one. Wavenumbers are with the slab held still, so by the reduced mass the stretch of a bond to one of its atoms is too low, by up to about half where that atom is much the lighter. Reactants and products are each at their lowest found, and apart, from runs that aren't among those timed here. Atoms count as bonded within 1.22 times the sum of their covalent radii plus 0.1 Å, and hollows of different stacking aren't told apart.", "search": "The learned potential PET-MAD began 18 scans and 40 guesses with the bonds half made, and refined the lowest, which it also tried at 24 other places. Another learned potential climbed from 32 copies of the lowest tops. DFT tried 3 of the lowest paths, and a lower one may exist. Moves between sites and conformers are taken to be faster than the step. One calculator jumped between all these structures, which is the likely cause of any warning on its trajectory's energy.", "known_errors": ["Against 15 barriers of small molecules on Ru, Rh, Ir and NiAl, derived from measurements (three are those of functionals that match molecular beams, one of them RPBE), the mean absolute error was 0.41 eV (46% of the mean size) in rev-vdW-DF2, 0.50 (55%) in r²SCAN+rVV10, 0.35 (39%) in optB88-vdW and 0.16 (18%) in RPBE. On average rev-vdW-DF2 put the 7 from the gas 0.56 eV (77%) too low, the 5 splittings on the surface 0.29 eV (31%) too low and the 3 recombinations 0.28 eV (22%) too high. In rev-vdW-DF2, 29 differences between them of over 0.2 eV (0.87 on average) were 58% off, and 86% had the right sign. So rev-vdW-DF2 missed our pass mark (0.2 eV and 25%, with differences under 50% off and 85% right in sign). RPBE met it. Trends between faces are barely tested. No measured case had a halogen, a precursor or a large ligand, or was on Mo or a silicide.", "A random 162 steps were searched again on PET-MAD alone, about three times as hard and from another seed. In rev-vdW-DF2 its top was over 0.1 eV lower (about 14% of a typical barrier) in 24, and that much higher in 11. Only 10 of the lower ones were converged saddles that lead to the products, and those were at most 0.5 eV lower.", "As a test of the program alone, VASP made r²SCAN+rVV10 single points on the same structures for 1099 steps of smaller fragments without spin. Its barriers differed from our DFT code's by a mean 0.004 eV (0.6% of their mean size), and by at most 0.03."], "outcome": "The top is a saddle that was converged on DFT's forces, with a negative curvature along its mode. DFT relaxations from its two sides gave the structures before and after it. Those could stop at 0.05 eV/Å, so either may be a shelf and no true minimum.", "top_above_the_reactants_eV": {"rev-vdW-DF2": 1.56, "r²SCAN+rVV10": 1.65, "optB88-vdW": 1.65, "RPBE": 1.62, "range": "0.09 eV, 6% of their mean size (0.09 eV without RPBE)"}, "reaction_energy_eV": {"rev-vdW-DF2": 0.56, "r²SCAN+rVV10": 0.62, "optB88-vdW": 0.6, "RPBE": 0.57, "range": "0.06 eV, 10% of their mean size (0.06 eV without RPBE)", "signs": "agree"}, "rates": {"about": "By transition-state theory, at kT/h over the highest in free energy of the top and the two sides, with no tunnelling, diffusion or count of equivalent paths. Where two fragments meet, a constant is per site, and is to be multiplied by both coverages. The adsorbate's atoms vibrate harmonically on a rigid slab, with imaginary modes and those under 50 cm⁻¹ raised to that, which understates the entropy of what is loosely bound.", "°C": [200, 300, 400], "forward": {"rev-vdW-DF2_zero_point_change_to_the_top_eV": -0.18, "rev-vdW-DF2_prefactor_over_the_top_at_300_°C_per_s": "9.2e+12", "log10_rate_constant_per_s": {"rev-vdW-DF2": [-1.7, 0.9, 2.8], "r²SCAN+rVV10": [-2.8, 0.0, 2.0], "optB88-vdW": [-2.7, 0.1, 2.1], "RPBE": [-2.4, 0.3, 2.3], "range": [1.1, 0.9, 0.8], "range_without_RPBE": [1.1, 0.9, 0.8]}}, "backward": {"rev-vdW-DF2_zero_point_change_to_the_top_eV": -0.12, "rev-vdW-DF2_prefactor_over_the_top_at_300_°C_per_s": "4.7e+12", "log10_rate_constant_per_s": {"rev-vdW-DF2": [3.3, 5.0, 6.1], "r²SCAN+rVV10": [2.9, 4.6, 5.8], "optB88-vdW": [2.8, 4.6, 5.8], "RPBE": [2.8, 4.5, 5.7], "range": [0.5, 0.5, 0.4], "range_without_RPBE": [0.5, 0.4, 0.3]}}}, "in_rev-vdW-DF2": {"apart": {"CH3N(CH2)NH2*": "C to 1 Ru; N to 1 Ru (×2)", "O*": "O to 3 Ru", "CH3N(CH)NH2*": "C to 2 Ru; N to 1 Ru (×2)", "OH*": "O to 3 Ru"}, "along_the_path": {"before": {"eV_against_the_top_on_the_structures_mesh": -1.52, "parting_C1–H3_Å": 1.11, "forming_H3–O12_Å": 2.52, "bonded": "C to 1 Ru; N to 1 Ru (×2); O to 3 Ru"}, "top": {"eV_against_the_top_on_the_structures_mesh": 0.0, "parting_C1–H3_Å": 1.53, "forming_H3–O12_Å": 1.28, "bonded": "C to 2 Ru; H to 1 Ru; N to 1 Ru (×2); O to 3 Ru"}, "after": {"eV_against_the_top_on_the_structures_mesh": -0.89, "parting_C1–H3_Å": 4.53, "forming_H3–O12_Å": 0.97, "bonded": "C to 2 Ru; N to 1 Ru (×2); O to 3 Ru"}}, "at_the_top": {"bonds_to_the_slab_Å": {"C1–Ru(s)": [2.1, 2.27], "H3–Ru(s)": [1.9], "N4–Ru(s)": [2.16], "N9–Ru(s)": [2.23], "O12–Ru(s)": [2.09, 2.11, 2.2]}, "own_bonds_Å": {"C1–N4": 1.49, "N4–C5": 1.47, "N4–N9": 1.49}, "bader_charge_e": -0.92, "bader_charges_e": {"C1": -0.19, "N4": -0.67, "C5": 0.3, "N9": -0.69, "O12": -0.96}, "work_function_eV": {"clean": 5.3, "with_it": 3.94}, "d_band_centre_of_the_bonded_atoms_when_clean_eV": -1.46, "largest_move_of_a_slab_atom_Å": 0.14, "wavenumbers_cm-1": "1549i 125 134 181 240 263 297 311 320 361 396 472 517 548 582 625 728 832 1019 1037 1079 1112 1151 1191 1247 1383 1394 1420 1432 1534 2906 2932 3003 3038 3227 3357", "structure_Å": "C1 0.00 0.00 1.74; H2 0.35 0.57 2.62; H3 -1.37 0.69 1.81; N4 -0.18 -1.45 2.03; C5 0.57 -1.95 3.19; H6 0.48 -3.04 3.24; H7 1.63 -1.70 3.02; H8 0.21 -1.47 4.12; N9 -1.63 -1.79 2.13; H10 -2.10 -1.12 2.75; H11 -1.68 -2.73 2.54; O12 -2.47 1.21 1.42; Ru(s) 1.53 0.38 0.10; Ru(s) -1.03 0.43 -0.04; Ru(s) 0.28 -1.97 -0.02; Ru(s) -2.40 -1.97 0.04; Ru(s) -3.85 0.38 0.06; Ru(s) -2.44 2.80 0.07"}}, "run_times": ["a search for a fragment's poses with the learned potential PET-MAD (75 atoms): 468 s on 16 vCPUs (AMD EPYC).", "a search for a step's saddles with the learned potential PET-MAD (76 atoms): 1,765 s on 16 vCPUs (AMD EPYC).", "rev-vdW-DF2 search for a saddle and its ends in our DFT code, with the learned potential PET-MAD choosing the steps (76 atoms): 1,320 s on 16 vCPUs (AMD EPYC).", "rev-vdW-DF2 relaxation of a slab in our DFT code (64 atoms): 29 s on 16 vCPUs (AMD EPYC).", "rev-vdW-DF2 single point on a slab in our DFT code, with a search for lower electronic states, 3 runs (64 to 76 atoms): 18 to 423 s each on 16 vCPUs (AMD EPYC).", "r²SCAN+rVV10 single point on a slab in our DFT code, with a search for lower electronic states, 2 runs (64 to 76 atoms): 115 to 153 s each on 16 vCPUs (AMD EPYC).", "optB88-vdW single point on a slab in our DFT code, with a search for lower electronic states, 2 runs (64 to 76 atoms): 35 to 96 s each on 16 vCPUs (AMD EPYC).", "RPBE single point on a slab in our DFT code, with a search for lower electronic states, 2 runs (64 to 76 atoms): 31 to 78 s each on 16 vCPUs (AMD EPYC).", "searches for saddles and their ends with a learned potential, and not DFT (76 atoms): 19 s on one shared H100.", "rev-vdW-DF2 force constants of an adsorbate by finite differences in our DFT code, 2 runs (76 atoms): 772 to 799 s each on 16 vCPUs (AMD EPYC)."]}